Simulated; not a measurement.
{"formula": "NaVO3", "space_group": "Pnma", "property": "Bader charges", "method": {"name": "r²SCAN, with Bader's analysis of the density", "program": "our DFT code", "known_error": "In our tests on over 100 crystals, our DFT code's and VASP's mean charges of an element differed by 0.01 e in the median, and by about 0.3 e at most, in perchlorates, where our DFT code's match a calculation with all the electrons."}, "notes": ["Sites are numbered by element in the order of the structure's list, and are given only where an element's atoms differ by 0.05 e or more.", "A Bader charge is not an oxidation state: in a salt it's usually smaller, and in an alloy it also counts how the atoms share the space.", "Our own script averages the atoms' charges, and gives any maximum of the density on a bond between two like atoms of a non-metal or metalloid to those atoms.", "The remaining notes are on the crystal's structure and ground state.", "A real form can lie above another if it is made at high pressure or temperature. DFT can also misrank two forms, as r²SCAN puts rutile above anatase, and hcp Co above bcc.", "In a chromate or an alkali metal's vanadate, the gap in r²SCAN can be too wide, as four were by 15 to 23% in our tests."], "structure": {"cell": {"a": 14.3, "b": 3.591, "c": 5.336}, "sites": [["Na", "4c", 0.1722, 0.25, 0.1171], ["V", "4c", 0.4142, 0.25, 0.0749], ["O", "4c", 0.0524, 0.25, 0.4997], ["O", "4c", 0.3152, 0.25, 0.9128], ["O", "4c", 0.3893, 0.25, 0.373]], "relaxed_in": "r²SCAN", "starting_structure": "a measured one from the Crystallography Open Database"}, "values": {"mean_charges_e": {"Na": 0.9, "V": 2.28, "O": -1.06}, "charges_of_unlike_sites_e": {"O1": -1.18, "O2": -1.03, "O3": -0.97}, "mean_basin_volumes_Å3": {"Na": 8.7, "V": 7.2, "O": 17.6}}, "ground_state": {"method": "r²SCAN", "program": "our DFT code", "energy_above_hull_meV_per_atom": 10, "magnetic_order": "none"}, "notes_on_the_results": {"notes": ["The remaining notes are on the crystal's structure and ground state.", "The crystal lies 10 meV per atom above another structure of this formula, one from the Materials Project in space group C2/c."]}, "run_times": {"this_property": ["Our DFT code, r²SCAN single point with Bader charges (20 atoms, 140 k-points): 30 s on 4 vCPUs (AMD EPYC)."]}}